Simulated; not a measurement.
{"formula": "Zr3SnC", "space_group": "Cmcm", "property": "Mössbauer parameters", "of": {"nucleus": "119Sn"}, "method": {"name": "r²SCAN", "program": "dft", "known_error": "In our tests its isomer shifts missed 27 measured ones by 0.12 mm/s on average, and its splittings were typically a quarter off, and too large for tin(II)."}, "notes": ["The parameters are for atoms at rest. Velocities are for the γ ray of 23.87 keV. The splitting has the sign of eQVzz, for the excited level's tabulated quadrupole moment Q of −132 mb (Stone, IAEA, INDC(NDS)-0833, 2021).", "The isomer shift is against CaSnO₃ or SnO₂, from the density at the nucleus by a straight line that is fitted to the measured shifts of 27 sites. How well it ranks similar crystals hasn't been tested.", "Spin–orbit coupling is left out, which can move the gradients at and beside Sn. In our tests it moved some heavy elements' by next to nothing, and Bi's in Bi₂Se₃ by over half."], "structure": {"cell": {"a": 3.459, "b": 11.978, "c": 9.185}, "sites": [["Zr", "4c", 0, 0.0403, 0.25], ["Zr", "8f", 0, 0.3772, 0.0422], ["Sn", "4c", 0, 0.7471, 0.25], ["C", "4a", 0, 0, 0]], "relaxed_in": "r²SCAN", "starting_structure": "a calculated one from the Open Quantum Materials Database"}, "values": {"sites": {"Sn": {"isomer_shift_mm_per_s": 1.76, "quadrupole_splitting_mm_per_s": -1.45, "Vzz_1e21_V_per_m2": 16.7, "asymmetry": 0.52, "Vzz_axis": "along a"}}}, "ground_state": {"method": "r²SCAN", "program": "dft", "energy_above_hull_meV_per_atom": 0, "magnetic_order": "none"}, "notes_on_the_results": {"notes": ["By Löwdin's projections, Sn's valence shell holds 1.36 s and 3.17 p electrons, of which the p orbital along the axis of Vzz holds 0.91 electrons, and the two across it 1.13 each on average. These counts move charge from anions to cations, so they compare only between sites with like neighbours, and to about 0.03 electron. In our tests such counts followed large changes of a gradient, but not always those of about 10%. In a few test crystals an s electron was worth about +3.6 mm/s of shift, and a p electron −0.4."]}, "run_times": {"this_property": ["r²SCAN single point with electric field gradients, 2 runs (10 atoms): 13 s (2,240 k-points) and 13 s (1,080 k-points) on 16 vCPUs (AMD EPYC).", "r²SCAN single point (10 atoms, 450 k-points): 29 s on 4 vCPUs (AMD EPYC).", "Together these used 8.9 vCPU-minutes."]}}